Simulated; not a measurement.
{"formula": "Sc2Fe2Ga2C", "space_group": "C2/m", "property": "relaxed structure and formation energy", "method": {"name": "r²SCAN", "program": "dft", "known_error": "On magnetic metals in our tests, it missed measured formation enthalpies by 0.08 eV per atom and volumes by 2% on average. Its competing phases and elements may have used any of our builds. Put on one zero, their energies agreed within 0.13 meV per atom in nine of ten, but about one magnetic run in fifty ended in another state."}, "notes": ["A learned potential took the relaxation's first steps, and DFT finished it. No distortion of lower symmetry was looked for, except any that an order of spins or orbitals brings, so the crystal may be unstable against one.", "The hull is built from a list of measured and predicted phases of these elements, in the same method. Most of those were relaxed by a learned potential and then loosely by DFT, which in a few left the potential's cell as it was.", "In our tests the cohesive energies of 22 transition metals missed by 0.4 eV per atom on average, and a compound carries its elements' errors in proportion.", "The states at the Fermi level are averaged over about 0.1 eV.", "Our list of phases has no other structure of this formula, so none was compared.", "r²SCAN puts the magnetic metals Cr, Fe and Co too low in energy beside many of their compounds, so one that has been made can seem unstable, most of all where that element is among its competing phases. In our tests, the formation energies of CoSb, Co₂P, Zr₂Co, HfCo₂, FeGe, FeSi and Cr₃Si lay about 0.1 to 0.2 eV per atom above measured ones, but those of Pt's alloys with Cr or Fe (CrPt₃, FePt, FePt₃ and Fe₃Pt) lay about as far below.", "r²SCAN can give a metal moments that are too large, or that the real one lacks, and can choose the wrong order."], "values": {"formation_energy_eV_per_atom": -0.455, "energy_above_hull_meV_per_atom": 8, "cohesive_energy_eV_per_atom": 4.84, "band_gap_eV": 0.0, "states_at_fermi_level_per_eV_per_atom": 0.4, "unenhanced_sommerfeld_coefficient_mJ_per_K2_per_mol_of_atoms": 0.95, "density_g_per_cm3": 5.61, "volume_Å3_per_atom": 14.93, "magnetic_order": "antiferromagnetic", "kind_of_order_is_decided_in_this_method": true, "net_moment_μB_per_formula_unit": 0.0, "dimensions_of_bonding": 3, "is_polar": false, "nearest_neighbours_Å": {"Fe–C": 1.86, "Sc–C": 2.32, "Fe–Ga": 2.44}, "neighbours": {"Sc": "2 C at 2.32 Å (93° apart), 5 Ga (1 at 2.90, 2 at 2.93 and 2 at 3.01 Å), 5 Fe (2 at 2.93, 2 at 3.00 and 1 at 3.32 Å) and 3 Sc (1 at 3.18 and 2 at 3.37 Å)", "Fe": "1 C at 1.86 Å, 3 Ga (2 at 2.44 and 1 at 2.60 Å), 2 Fe at 2.49 Å and 4 Sc (2 at 2.93 and 2 at 3.00 Å)", "Ga": "3 Fe (2 at 2.44 and 1 at 2.60 Å), 1 Ga at 2.51 Å and 5 Sc (1 at 2.90, 2 at 2.93 and 2 at 3.01 Å)", "C": "2 Fe at 1.86 Å (180° apart) and 4 Sc at 2.32 Å [CFe₂Sc₄ octahedron, angles 87 to 93°]"}, "lowest_mixture_of_other_formulas": [{"formula": "Fe3Ga", "space_group": "Pm-3m", "share_of_atoms": 0.348, "formation_energy_eV_per_atom": -0.126, "structure_is_from": "the Materials Project"}, {"formula": "ScGa2", "space_group": "Imma", "share_of_atoms": 0.23, "formation_energy_eV_per_atom": -0.624, "structure_is_from": "the Materials Project"}, {"formula": "Sc3GaC", "space_group": "Pm-3m", "share_of_atoms": 0.227, "formation_energy_eV_per_atom": -0.786, "structure_is_from": "the Materials Project"}, {"formula": "Sc3FeC4", "space_group": "Immm", "share_of_atoms": 0.195, "formation_energy_eV_per_atom": -0.499, "structure_is_from": "the Materials Project"}], "energy_above_that_mixture_meV_per_atom": 8}, "structure": {"cell": {"a": 10.618, "b": 3.371, "c": 7.031, "beta": 123.85}, "sites": [["Sc", "4i", 0.4383, 0, 0.7357], ["Fe", "4i", 0.1952, 0, 0.065], ["Ga", "4i", 0.139, 0, 0.6553], ["C", "2a", 0, 0, 0]], "relaxed_in": "r²SCAN", "before_relaxation": {"source": "a calculated one from the Alexandria database", "space_group": "C2/m", "cell": {"a": 10.535, "b": 3.385, "c": 6.986, "beta": 123.99}, "sites": [["Sc", "4i", 0.4383, 0, 0.7316], ["Fe", "4i", 0.1919, 0, 0.0607], ["Ga", "4i", 0.1427, 0, 0.6627], ["C", "2a", 0, 0, 0]]}}, "notes_on_the_results": {"notes": ["The formation energy is relative to hcp Sc (ferromagnetic in r²SCAN, unlike the real metal; the moments lower that metal by about 40 meV per Sc atom), ferromagnetic bcc Fe, α-Ga and graphite."]}, "run_times": {"relaxation_and_ground_state": ["The learned potential PET-OMat, first guess at the structure, which DFT may not use (7 atoms): 9 s on 4 vCPUs (Intel Xeon).", "r²SCAN single point, 2 runs (7 atoms): 12 s (450 k-points, light settings) and 14 s (108 k-points, spin-polarised) on 4 vCPUs (AMD EPYC).", "r²SCAN single point, 25 runs (spin-polarised): from 7 s (7 atoms, 450 k-points, light settings) to 27 s (14 atoms, 480 k-points) on 16 vCPUs (AMD EPYC), summing to 6.5 min.", "r²SCAN relaxation, 5 runs (spin-polarised): from 21 s (14 atoms, 192 k-points, 6 steps) to 29 s (7 atoms, 432 k-points, 7 steps) on 16 vCPUs (AMD EPYC), summing to 2.1 min.", "r²SCAN single point with band energies (14 atoms, 400 k-points, bands at 312 k-points, spin-polarised): 42 s on 16 vCPUs (AMD EPYC).", "Together these used 2.5 vCPU-hours."]}}